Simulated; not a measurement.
{"formula": "C10H10Na2O8S2", "space_group": "P2_1/c", "property": "relaxed structure and formation energy", "method": {"name": "r²SCAN+rVV10", "program": "dft", "known_error": "On molecular and organic crystals with hydrogen in our tests, none with a Hubbard U, it put 14 formation energies 0.1 eV per atom below their measured enthalpies, and made volumes 5% too small, on average. Its competing phases and elements may have used any of our builds. Put on one zero, their energies agreed within 0.13 meV per atom in nine of ten, but about one magnetic run in fifty ended in another state."}, "notes": ["The hull is built from a list of measured and predicted phases of these elements, in the same method. Most of those were relaxed by a learned potential and then loosely by DFT, which in a few left the potential's cell as it was.", "The formation energy leaves out zero-point energy, which matters with so much hydrogen.", "An organic compound can lie far above the hull and still keep, since its bonds change only over high barriers.", "The groups are judged by their atoms' distances, and leave out bonds to metals.", "A label such as H1 counts that element's sites, in the structure's order.", "The formation energy is relative to bcc Na, H₂ molecules, graphite, O₂ molecules and orthorhombic S₈.", "Our list of phases has no other structure of this formula, so none was compared.", "The gap in r²SCAN+rVV10 is typically 20 to 30% too narrow, by our tests."], "caution": "Some of these results are doubtful; see the notes after them.", "values": {"formation_energy_eV_per_atom": -0.718, "energy_above_hull_meV_per_atom": 147, "cohesive_energy_eV_per_atom": 4.83, "band_gap_eV": 3.06, "gap_is_direct": true, "least_direct_gap_eV": 3.06, "density_g_per_cm3": 1.87, "volume_Å3_per_atom": 10.21, "magnetic_order": "none", "covalent_groups_of_non_metals_per_formula_unit": {"H2O": 2, "C10H6O6S2": 1}, "dimensions_of_bonding": 3, "is_polar": false, "nearest_neighbours_Å": {"H–O": 0.97, "H–C": 1.08, "C–C": 1.37, "O–S": 1.45, "Na–O": 2.29}, "neighbours": {"Na": "6 O (5 at 2.29 to 2.35 and 1 at 3.19 Å) [1 more O at 3.48 Å]", "H1 and H2": "1 O at 0.97 to 0.98 Å, facing 1 O at 1.80 to 1.85 Å (O–H···O 159 to 169°)", "H3, H4 and H5": "1 C at 1.08 Å", "C1": "2 C at 1.37 and 1.43 Å (121° apart) and 1 S at 1.78 Å", "C2, C3 and C5": "1 H at 1.08 Å and 2 C at 1.37 to 1.42 Å (C–C–C 120 to 121°)", "C4": "3 C (1 at 1.42, 1 at 1.43 and 1 at 1.44 Å)", "O1": "2 H at 0.97 and 0.98 Å (105° apart) and 2 Na at 2.31 and 2.35 Å (Na–O–Na 119°)", "O2": "1 S at 1.45 Å and 2 Na at 2.31 and 3.19 Å", "O3 and O4": "1 S at 1.47 Å and 1 Na at 2.29 to 2.35 Å", "S": "3 O (1 at 1.45 and 2 at 1.47 Å) and 1 C at 1.78 Å"}, "shortest_distances_of_other_pairs_Å": {"Na–Na": 3.85}, "lowest_mixture_of_other_formulas": [{"formula": "C", "share_of_atoms": 0.312}, {"formula": "H2O", "space_group": "R-3", "share_of_atoms": 0.258, "formation_energy_eV_per_atom": -1.067, "structure_is_from": "the Materials Project"}, {"formula": "Na2S·9H2O", "space_group": "P4_322", "share_of_atoms": 0.234, "formation_energy_eV_per_atom": -1.112}, {"formula": "Na2SO4", "space_group": "Fddd", "share_of_atoms": 0.164, "formation_energy_eV_per_atom": -2.009, "structure_is_from": "the Materials Project"}, {"formula": "S", "share_of_atoms": 0.031}], "energy_above_that_mixture_meV_per_atom": 147}, "structure": {"cell": {"a": 11.388, "b": 5.481, "c": 10.557, "beta": 97.23}, "sites": [["Na", "4e", 0.0874, 0.0976, 0.1599], ["H", "4e", 0.1227, 0.1456, 0.8806], ["H", "4e", 0.1336, 0.5798, 0.2943], ["H", "4e", 0.3156, 0.237, 0.8662], ["H", "4e", 0.3201, 0.5635, 0.6419], ["H", "4e", 0.4674, -0.0196, 0.7919], ["C", "4e", 0.3529, 0.6298, 0.0273], ["C", "4e", 0.3865, 0.6787, 0.6076], ["C", "4e", 0.4077, 0.2232, 0.3968], ["C", "4e", 0.4385, 0.0247, 0.4802], ["C", "4e", 0.4929, 0.1326, 0.8545], ["O", "4e", 0.0922, 0.0752, 0.7979], ["O", "4e", 0.1351, 0.7354, 0.5424], ["O", "4e", 0.1745, 0.1692, 0.5173], ["O", "4e", 0.1833, 0.6077, 0.8395], ["S", "4e", 0.1994, 0.5813, 0.9792]], "relaxed_in": "r²SCAN+rVV10", "before_relaxation": {"source": "a measured one from the Crystallography Open Database", "space_group": "P2_1/c", "cell": {"a": 11.64, "b": 5.551, "c": 10.715, "beta": 96.19}, "sites": [["Na", "4e", 0.1006, 0.0907, 0.1803], ["H", "4e", 0.112, 0.134, 0.888], ["H", "4e", 0.123, 0.54, 0.313], ["H", "4e", 0.3304, 0.2433, 0.8809], ["H", "4e", 0.3367, 0.5912, 0.6466], ["H", "4e", 0.4673, 0.0116, 0.8019], ["C", "4e", 0.3571, 0.6246, 0.0362], ["C", "4e", 0.3917, 0.6875, 0.614], ["C", "4e", 0.4082, 0.2221, 0.4024], ["C", "4e", 0.44, 0.0257, 0.484], ["C", "4e", 0.4899, 0.1394, 0.8551], ["O", "4e", 0.0865, 0.0735, 0.8134], ["O", "4e", 0.148, 0.7456, 0.5674], ["O", "4e", 0.1828, 0.1713, 0.5358], ["O", "4e", 0.1845, 0.6058, 0.8627], ["S", "4e", 0.2061, 0.5757, 0.9984]]}}, "measured": ["Measured at an unlisted temperature: a = 11.640 Å, b = 5.551 Å, c = 10.715 Å and β = 96.19° (Cai et al., Acta Crystallographica B, 2001; COD 2103688). The relaxed volume is 5.0% smaller. In the measured cell, the relaxed fractional coordinates put the farthest atom 0.33 Å from its measured place."], "notes_on_the_results": {"notes": ["DFT reaches this structure both by itself and after a learned potential has taken the relaxation's first steps. No distortion of lower symmetry was looked for, except any that an order of spins or orbitals brings, so the crystal may be unstable against one.", "Its volume ends 5% smaller than in the measured structure from which it began.", "Through its 6 O, Na shares an edge with 1 Na, and corners with 2 Na (Na–O–Na 119°) and 4 S. Through its 3 O, S shares corners with 4 Na. That count leaves out C.", "No moments survive from a start with parallel spins.", "The band gap is direct, at the zone-boundary point k = (0.5, 0.5, −0.5). The conduction bands are as low at the zone-boundary point k = (0, 0.5, 0.5), to within 0.01 eV. Here k is in the reciprocal axes of the conventional cell."]}, "run_times": {"relaxation_and_ground_state": ["The learned potential PET-MAD, first guess at the structure, which DFT may not use (64 atoms): 24 s on 4 vCPUs (AMD EPYC).", "r²SCAN+rVV10 single point, 3 runs (64 atoms): from 16 s (16 k-points, spin-polarised) to 19 s (72 k-points) on 16 vCPUs (AMD EPYC), summing to 51 s.", "r²SCAN+rVV10 relaxation, 3 runs (64 atoms): from 22 s (12 k-points, 8 steps) to 38 s (16 k-points, 13 steps) on 16 vCPUs (AMD EPYC), summing to 87 s.", "r²SCAN+rVV10 single point with band energies, 2 runs (64 atoms, 16 k-points): 19 s (bands at 23 k-points) and 35 s (bands at 67 k-points) on 16 vCPUs (AMD EPYC).", "Together these used 53 vCPU-minutes."]}}